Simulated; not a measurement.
{"formula": "Nb2Ga", "space_group": "I4/mcm", "property": "orbital make-up of the electronic states", "method": {"name": "r²SCAN, with Löwdin's projections of the states", "program": "our DFT code", "known_error": "In our tests on 61 crystals, our DFT code and VASP agreed within 0.05 eV on a centre and 1 point on a share nine times in ten, but another choice of orbitals often changes a share by 10 to 60% of itself, and typically moves a centre by 0.1 eV, or by 0.3 for an early metal's d and 0.7 for a metal's p."}, "notes": ["Our DFT code projects the states on free atoms' orbitals, made orthogonal by Löwdin's method, and our own script averages over energy, so counts and shares are approximate.", "A shell's centre is the mean energy of the middle 80% of its filled states, over all its element's atoms, and its marks are the means around their 10% and 90% points. Its count includes its share of the bonds, so a formally empty shell has one too.", "Energies are from the Fermi level, and states are counted down to −17 eV. A shell may have gaps between its marks, so its centre is a mean and needn't be a level. Weight in a distant band can pull a mark far out, and the centre too.", "Densities of states are of both spins, and are converged to about 5%, except beside narrow peaks and in dips. Those at the Fermi level are averaged over about 0.1 eV, so beside a steep edge they take in its tail.", "The rest of the states lies in shells that aren't named, such as most elements' outer s, or in no orbital, as between the atoms. Most metals' empty p shells aren't projected on, so their neighbours' counts and shares take in part of that weight."], "caution": "The crystal's structure or ground state is in some doubt; see the notes after the results.", "values": {"filled_shells": {"Nb 4d": {"electrons_per_atom": 4.2, "centre_eV": -1.96, "lower_mark_eV": -4.5, "upper_mark_eV": -0.6}, "Ga 4s": {"electrons_per_atom": 1.0, "centre_eV": -7.23, "lower_mark_eV": -9.1, "upper_mark_eV": -2.9}, "Ga 4p": {"electrons_per_atom": 2.3, "centre_eV": -2.96, "lower_mark_eV": -6.6, "upper_mark_eV": -1.2}}, "states_at_the_fermi_level_per_eV_per_atom": 0.54, "mean_states_per_eV_per_atom_in_ranges_from_the_fermi_level": {"−1.5 to 0 eV": 0.77, "−0.3 to 0 eV": 0.57, "0 to 0.3 eV": 0.62, "0 to 1.5 eV": 0.73}, "shares_at_the_fermi_level_percent": {"Nb 4d": 87, "Ga 4p": 6, "the rest": 7}, "states_at_the_fermi_level_per_eV_per_atom_of_its_element": {"Nb 4d": 0.7, "Ga 4s": 0.007, "Ga 4p": 0.096}}, "structure": {"cell": {"a": 6.276, "c": 5.19}, "sites": [["Nb", "8h", 0.1554, 0.6554, 0], ["Ga", "4a", 0, 0, 0.25]], "relaxed_in": "r²SCAN", "starting_structure": "a calculated one from the Alexandria database"}, "ground_state": {"method": "r²SCAN", "program": "our DFT code", "energy_above_hull_meV_per_atom": 39, "magnetic_order": "none"}, "notes_on_the_results": {"notes": ["Within 1.5 eV of the Fermi level the density of states, per eV and atom and averaged over about 0.1 eV, is highest (1.84) at the lower end of that range. Within 1.5 eV of the Fermi level it is lowest (0.44) at −0.40 eV.", "The remaining notes are on the crystal's structure and ground state.", "Another structure of this formula, one built by analogy with a form of Nb₂Al, in space group P4_2/mnm, lies 26 meV per atom below the crystal."]}, "run_times": {"this_property": ["Our DFT code, r²SCAN single point with density of states (6 atoms, 9×9×9 k-mesh, 17×17×17 k-mesh for the density of states): 12 s on 16 vCPUs (AMD EPYC)."]}}